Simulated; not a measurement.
{"material": "amorphous Si₅₃Al₄₀Zr₇ oxide", "nominal_atomic_percent": {"Al": 14.29, "O": 64.29, "Si": 18.93, "Zr": 2.5}, "how_its_cells_were_made": "The learned potential PET-MAD-S 1.6 cooled 6 melts of about 98 atoms (starting temperature 3700 to 4400 K) at 81 to 98 K/ps, with its pressure corrected to DFT's, to 45% of their starting temperature, and then to 300 K in a few ps. VASP, in r²SCAN+rVV10 without spin, then relaxed each glass's atoms and volume at 0 K. Springs kept the hot anions from pairing. So fast a quench leaves more disorder than a real glass has, and the composition may really crystallise or unmix.", "cell": "Number 6 of 6. One cell's values scatter about the glass's.", "atoms_in_the_cell": {"Al": 14, "O": 63, "Si": 18, "Zr": 3}, "structure": {"method": "A learned potential's quench, last relaxed in r²SCAN+rVV10 by our DFT code.", "cubic_cell_side_angstrom": 10.821, "positions_angstrom": {"Al": [[6.75, 0.64, 0.98], [10.15, 9.37, 5.31], [4.78, 1.89, 7.21], [3.45, 7.06, 1.63], [1.72, 5.59, 10.78], [7.62, 1.98, 7.23], [6.76, 5.95, 3.33], [4.86, 7.91, 9.8], [10.7, 7.12, 3.64], [9.45, 4.71, 3.76], [9.73, 2.73, 8.73], [2.01, 8.16, 9.71], [7.59, 3.41, 10.36], [0.45, 5.7, 7.96]], "O": [[10.24, 3.82, 4.96], [6.9, 2.44, 0.86], [3.81, 9.14, 10.46], [9.33, 6.34, 4.51], [2.87, 5.25, 1.59], [10.46, 10.26, 6.77], [10.18, 7.82, 2.19], [7.9, 0.28, 7.31], [7.48, 10.67, 10.48], [8.92, 9.22, 8.78], [1.53, 10.28, 3.85], [0.58, 5.51, 3.27], [6.69, 10.61, 4.95], [7.72, 6.84, 2.25], [4.25, 9.8, 4.77], [9.27, 10.26, 4.06], [0.3, 1.45, 4.95], [2.17, 7.29, 0.44], [0.71, 4.38, 0.67], [1.03, 1.68, 2.35], [2.86, 1.63, 4.13], [5.83, 8.54, 6.43], [2.59, 4.3, 9.67], [8.41, 1.86, 4.6], [4.9, 0.2, 6.97], [0.56, 8.2, 4.77], [8.85, 8.39, 5.93], [4.92, 6.67, 0.4], [0.26, 3.9, 8.27], [3.47, 7.4, 8.71], [2.52, 10.7, 1.26], [7.62, 4.51, 3.99], [2.84, 4.25, 4.1], [6.19, 2.65, 6.68], [5.15, 0.05, 1.2], [1.62, 1.44, 8.08], [10.06, 0.81, 8.85], [7.36, 0.83, 2.66], [2.15, 5.47, 7.22], [5.73, 6.76, 4.42], [7.36, 6.31, 6.42], [4.76, 6.14, 6.83], [9.26, 3.94, 2.17], [8.45, 8.37, 0.31], [0.91, 1.23, 10.56], [9.53, 5.97, 0.49], [2.77, 6.84, 3.37], [3.1, 2.32, 0.61], [5.9, 4.87, 2.14], [3.85, 8.7, 2.21], [9.4, 3.43, 10.45], [3.99, 2.48, 8.79], [5.15, 2.83, 3.92], [0.99, 6.6, 9.35], [9.92, 6.19, 7.09], [4.92, 4.03, 10.72], [9.38, 2.41, 6.9], [3.55, 2.88, 6.23], [7.11, 5.08, 10.56], [2.81, 7.84, 6.17], [1.28, 9.71, 9.25], [6.43, 8.4, 9.43], [7.89, 2.67, 8.82]], "Si": [[3.91, 9.9, 1.09], [8.87, 6.82, 6.08], [5.76, 5.24, 0.55], [1.39, 1.04, 3.81], [9.27, 10.46, 7.82], [3.67, 2.93, 4.55], [1.87, 1.31, 1.01], [3.28, 6.72, 7.18], [5.94, 6.97, 6.01], [2.19, 5.32, 3.09], [7.95, 0.29, 4.11], [3.67, 3.21, 10.24], [7.76, 9.18, 9.93], [9.96, 4.45, 0.79], [8.96, 7.26, 1.31], [0.86, 0.43, 9.14], [5.44, 10.01, 5.83], [9.84, 2.35, 5.34]], "Zr": [[2.19, 3.31, 7.81], [2.69, 8.73, 4.34], [6.87, 2.97, 2.96]]}}, "density": {"method": "The volume that VASP's r²SCAN+rVV10 gave after the learned potential's quench.", "known_error": "It was 4% from the measured density (root mean square) in 45 oxide glasses and dense films.", "g_per_cm3": 2.84}, "thermal_conductivity": {"method": "Calculated by the harmonic theory of Allen and Feldman, in r²SCAN+rVV10 without spin, by our plane-wave PAW DFT code. That relaxed the cell's atoms again at its volume, to 0.003 eV/Å, and found its force constants by perturbation theory, at 500 eV and Γ. They were interpolated to 4×4×4 wavevectors, with the long-ranged forces of the Born charges. A mode's diffusivity sums its couplings to the others by the heat flux, and we gave that sum's delta function a Gaussian's standard deviation of 1.5 meV, which is four spacings of the lower half of the modes. The modes have Bose–Einstein statistics, and the structure is frozen at every temperature. Anharmonicity, the long free paths of sound waves, any electrons' heat and a film's interfaces are left out.", "known_error": "It usually reads low, and it failed its check on films. For about 55 bulk oxide glasses at room temperature, it gave a median 0.8 of the measured value, and 0.65 to 1.1 for eight in ten. About a quarter of those were measured as diffusivities, which we multiplied by our own heat capacities. For 19 oxide and nitride films the median was 0.8 too, but that range was 0.5 to 1.6, and it predicted the changes between one laboratory's films no better than assuming none. In–Zn and In–Ga–Zn oxides read 0.45 to 0.75, and no oxide of Hf or Zr could be checked. Other temperatures are nearly unchecked, and the cold values can be much lower still, as Si₃N₄'s was at 100 K.", "at_300_k_w_per_m_k": 0.945, "along_x_y_and_z_at_300_k_w_per_m_k": [0.973, 0.932, 0.93], "by_temperature_w_per_m_k": {"100 K": 0.439, "150 K": 0.632, "200 K": 0.77, "250 K": 0.871, "300 K": 0.945, "400 K": 1.04, "500 K": 1.11, "600 K": 1.14}}, "dielectric_response": {"method": "Perturbation theory in r²SCAN+rVV10 by our DFT code, on a shifted 2×2×2 mesh, with the ions' part from the harmonic modes at Γ. One soft mode can dominate that part in a cell.", "known_error": "These weren't themselves checked against measurements. In 356 oxide cells both constants were a median 2% above those of a method in VASP, whose static constant erred by about 25% against measured oxides. That one was 1.6 to 1.8 times too high for five of nine films with much La or Zr, and only 0.4 to 0.6 of the four highest measured constants, those of Nb₂O₅, SrTa₂O₆, LaLuO₃ and a bismuth borate.", "electronic_dielectric_constant": 2.59, "static_dielectric_constant": 6.26, "mean_born_charges_e": {"Al": 2.72, "O": -1.76, "Si": 3.32, "Zr": 4.44}}, "run_times": ["r²SCAN+rVV10 relaxation, perturbation theory with a field and Allen–Feldman sums in our DFT code (98 atoms): 348 s on 16 vCPUs (AMD EPYC)."]}